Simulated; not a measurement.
{"series": "Guests making the same hops into vacancies of amorphous Ru₃₇Ta₃₇N₂₆, in which only the guest changes", "guest": "Ti", "host": "amorphous Ru₃₇Ta₃₇N₂₆", "what": "One Ti atom on a site of Ru or Ta, hopping into a vacancy of that site's element beside it. A real glass needn't diffuse by vacancies, which can close up, above all when it's warm.", "method": "Plane-wave PAW DFT in our DFT code, in neutral cells at the host's own lattice, with a Gaussian smearing of 0.1 eV and no vibrational terms. r²SCAN relaxed the atoms to about 0.025 eV/Å, and ran climbing-image elastic bands to 0.06, at the one k-point (¼, ¼, ¼) and without the program's default test that a top has only one unstable direction. Its energies are single points with a search for lower electronic states, on a shifted 2×2×2 mesh, with a smooth cutoff centred on 510 eV, and are extrapolated to no smearing. PBEsol and RPBE have the same structures, scaled to the host's volume in that functional, with no relaxation or search of their own, so a very low barrier can come out negative. They start from r²SCAN's state, or for a foreign guest from V to Ni afresh, with a moment on it.", "search": "The learned potential PET-MAD-S 1.6 tried 24 random vacancies, each with up to three of its nearest like atoms. 21 stayed open at both ends of a hop with a barrier, and each took its easiest such hop. r²SCAN ran 12 of them for the host's own atom, and these are among those that it confirmed. So they aren't a fair sample of all its sites, and probably favour that atom over a guest. A guest starts from that atom's band. The potential also relaxed three bowed paths for it, and r²SCAN ran the lowest that went another way, if that was about as low. Other neighbours' hops, and the vacancy's way back round the guest, weren't tried.", "definitions": "The substitution energy is that of exchanging a host atom for the guest, with both elements as reservoirs. It and the binding count from any lower state to which the host relaxed once its atom was put back (host_settled_by_eV). A vacancy's formation energy is against its own element too. The binding is positive where the guest makes the vacancy cheaper to form. The barrier is the path's top over its start. The activation over the host's own atom is the guest's barrier, less that atom's on the same hop and less the binding. An element's reference is its crystal, relaxed in each functional: hexagonal close-packed Ti; hexagonal close-packed Ru; body-centred cubic Ta. A rate is (kT/h) exp(−barrier/kT), with that prefactor assumed, for a guest that is already at the start. It ignores the hop back, and so is no rate of diffusion. Neighbours lie within 0.45 Å of the sum of the two covalent radii. Charges and volumes are Bader's, and are null where the program warned of unstable basins at or beside the guest, and for Be, whose charges proved erratic. Moments are Hirshfeld's, and in a host that is otherwise no magnet a small one on the cell alone may be an artefact. atoms_near lists those within 3.6 Å of the guest, by their x, y and z from it in Å. band is at the one k-point, and gives each image's distance of the guest from its start in Å, and its energy in eV. Of the other bands, an unfinished one was usually stopped as too high, so its top is no saddle, and one to no well ends under 0.05 eV below its top. band's_warnings are the program's own codes. estimated_change_at_a_relaxed_volume_eV comes from the pressures and the bulk modulus, and isn't included in any value.", "lab_check": "This sort of host hasn't been checked. In metallic glasses, changes between guests in the main method's mean activation over the host's own atom missed those in measured activation energies of diffusion by 105% of their size.", "known_errors": "Sites differ, and one guest's barriers in one host scatter by a median 60% of their mean. A missed path leaves a barrier too high. Twice as many bowed paths from another seed moved 48 barriers by a mean of 0.000 eV (0.0% of their mean size). Going from the one k-point to the mesh moved 1309 barriers of voids and vacancies by a mean of 0.05 eV (5% of their mean size), and a 3×3×3 mesh then moved 16 voids' barriers by a mean of 0.02 eV (1% of their mean size). VASP's r²SCAN, on the same structures, differed from 23 barriers by a mean of 0.005 eV (0.5% of their mean size). The test of a top's order left 13 voids' barriers unchanged, 12 of them in metallic glasses. Three more, in trial cells of nitrides, gave no comparison, as the repeat found a lower start. No larger cell was tried.", "the_host": {"cells": "3 periodic cells with no surface, chosen from four or five for a low energy and no strong Bragg peak, though so small a cell can be partly ordered or demixed. Learned potentials quenched them from the melt (NEP89, under 1 GPa, at about 40 and 100 K/ps), with springs to keep hot anions from pairing. The learned PET-MAD-S 1.6 annealed each briefly and kept whichever of 540 or more local disturbances, swaps of unlike atoms among them, lowered it, and r²SCAN relaxed it to about zero stress. Such a glass can still settle further, and a deposited film can be more porous, less pure or crystalline.", "atoms_in_a_cell": {"N": 28, "Ru": 40, "Ta": 40}, "in_r²SCAN_without_spin": {"density_g_cm3": 13.24, "one_cell's_rough_bulk_modulus_GPa": 230, "states_at_the_Fermi_level_per_eV_and_atom": 0.48, "mean_Bader_charges_e": {"N": -1.59, "Ru": -0.57, "Ta": 1.68}}}, "over_the_hops": {"on_Ru_sites": {"substitution_energy_eV": {"count": 2, "mean": {"r²SCAN": -0.7, "PBEsol": -0.67, "RPBE": -0.64}, "r²SCAN's_range": [-0.85, -0.54], "r²SCAN's_standard_error": 0.15, "methods'_agreement_beyond_0.05_eV": {"on_each_member's_sign": {"agree": 2, "disagree": 0}, "on_each_pair's_order": {"agree": 1, "disagree": 0}}}, "binding_to_the_vacancy_eV": {"count": 1, "mean": {"r²SCAN": 0.32, "PBEsol": 0.13, "RPBE": 0.28}, "methods'_agreement_beyond_0.05_eV": {"on_each_member's_sign": {"agree": 1, "disagree": 0}}}, "barrier_eV": {"count": 1, "mean": {"r²SCAN": 0.74, "PBEsol": 0.63, "RPBE": 0.75}, "methods'_agreement_beyond_0.05_eV": {"on_each_member's_sign": {"agree": 1, "disagree": 0}}}, "activation_over_the_host's_own_atom_eV": {"count": 1, "mean": {"r²SCAN": -1.66, "PBEsol": -1.55, "RPBE": -1.52}, "methods'_agreement_beyond_0.05_eV": {"on_each_member's_sign": {"agree": 1, "disagree": 0}}}}, "on_Ta_sites": {"substitution_energy_eV": {"count": 2, "mean": {"r²SCAN": -0.71, "PBEsol": -0.65, "RPBE": -0.63}, "r²SCAN's_range": [-0.74, -0.67], "r²SCAN's_standard_error": 0.04, "methods'_agreement_beyond_0.05_eV": {"on_each_member's_sign": {"agree": 2, "disagree": 0}, "on_each_pair's_order": {"agree": 1, "disagree": 0}}}, "binding_to_the_vacancy_eV": {"count": 2, "mean": {"r²SCAN": -0.08, "PBEsol": -0.07, "RPBE": -0.07}, "r²SCAN's_range": [-0.15, 0.0], "r²SCAN's_standard_error": 0.08, "methods'_agreement_beyond_0.05_eV": {"on_each_member's_sign": {"agree": 1, "disagree": 0, "too_close_to_tell": 1}, "on_each_pair's_order": {"agree": 1, "disagree": 0}}}, "barrier_eV": {"count": 2, "mean": {"r²SCAN": 1.03, "PBEsol": 1.13, "RPBE": 0.97}, "r²SCAN's_range": [1.01, 1.06], "r²SCAN's_standard_error": 0.03, "methods'_agreement_beyond_0.05_eV": {"on_each_member's_sign": {"agree": 2, "disagree": 0}, "on_each_pair's_order": {"agree": 0, "disagree": 1}}}, "activation_over_the_host's_own_atom_eV": {"count": 2, "mean": {"r²SCAN": -0.39, "PBEsol": -0.36, "RPBE": -0.45}, "r²SCAN's_range": [-0.41, -0.38], "r²SCAN's_standard_error": 0.01, "methods'_agreement_beyond_0.05_eV": {"on_each_member's_sign": {"agree": 2, "disagree": 0}, "on_each_pair's_order": {"agree": 0, "disagree": 1}}}}}, "hops": [{"hop": 1, "cell": 1, "between_sites_of": "Ru", "no_barrier": "From both sites the guest relaxed to within 1 Å of one place, so it makes no hop between them.", "no_binding": "The guest's places with and without the vacancy are 1.8 Å apart, so the difference between two sites would count as binding.", "doubts": ["At the start, the guest lies over 1 Å from its place in the hop of the host's own atom."], "substitution_energy_eV": {"r²SCAN": -0.54, "PBEsol": -0.51, "RPBE": -0.49}, "barrier_of_the_host's_own_atom_eV": {"r²SCAN": 0.83, "PBEsol": 0.74, "RPBE": 0.73}, "vacancy's_formation_energy_with_no_guest_eV": {"PBEsol": 1.61, "RPBE": 1.44}, "in_r²SCAN": {"with_no_vacancy": {"distance_from_the_site_Å": 0.2, "neighbours": {"Ru": {"count": 8, "shortest_Å": 2.45, "mean_Å": 2.83}, "Ta": {"count": 5, "shortest_Å": 2.71, "mean_Å": 2.92}}, "charge_e": 1.29, "volume_Å³": 9.7, "moment_μB": 0.0}, "at_the_start": {"neighbours": {"Ru": {"count": 6, "shortest_Å": 2.4, "mean_Å": 2.86}, "Ta": {"count": 7, "shortest_Å": 2.78, "mean_Å": 3.17}}, "charge_e": 1.32, "volume_Å³": 10.8, "moment_μB": 0.0, "atoms_near": "Ru -1.55 -1.82 -0.18; Ru -1.26 -0.15 2.19; Ru 1.96 0.07 -1.82; Ta 1.20 2.50 -0.04; Ru -0.07 2.21 2.01; Ta 0.26 -1.69 -2.51; Ta -0.32 1.38 -2.70; Ta 2.18 -2.16 -0.03; Ru 0.04 -2.51 1.86; Ta 2.13 -0.44 2.43; Ta -3.30 0.15 0.59; Ru 3.34 0.53 0.46"}}}, {"hop": 2, "cell": 1, "between_sites_of": "Ta", "barrier_eV": {"r²SCAN": 1.06, "PBEsol": 1.1, "RPBE": 1.04}, "end_over_start_eV": {"r²SCAN": 0.58, "PBEsol": 0.44, "RPBE": 0.65}, "substitution_energy_eV": {"r²SCAN": -0.74, "PBEsol": -0.7, "RPBE": -0.66}, "binding_to_the_vacancy_eV": {"r²SCAN": 0.0, "PBEsol": 0.0, "RPBE": 0.0}, "activation_over_the_host's_own_atom_eV": {"r²SCAN": -0.41, "PBEsol": -0.33, "RPBE": -0.53}, "barrier_of_the_host's_own_atom_eV": {"r²SCAN": 1.47, "PBEsol": 1.43, "RPBE": 1.57}, "vacancy's_formation_energy_with_no_guest_eV": {"r²SCAN": 2.0, "PBEsol": 2.26, "RPBE": 1.8}, "log10_of_the_hop's_rate_per_s": {"100 °C": {"r²SCAN": -1.4, "PBEsol": -2.0, "RPBE": -1.2, "spread": 0.8}, "400 °C": {"r²SCAN": 5.2, "PBEsol": 4.9, "RPBE": 5.3, "spread": 0.4}}, "in_r²SCAN": {"with_no_vacancy": {"distance_from_the_site_Å": 0.0, "neighbours": {"N": {"count": 3, "shortest_Å": 2.04, "mean_Å": 2.13}, "Ru": {"count": 5, "shortest_Å": 2.66, "mean_Å": 2.89}, "Ta": {"count": 7, "shortest_Å": 2.81, "mean_Å": 3.12}}, "charge_e": 1.58, "volume_Å³": 9.1, "moment_μB": 0.0}, "at_the_start": {"neighbours": {"N": {"count": 3, "shortest_Å": 2.0, "mean_Å": 2.22}, "Ru": {"count": 5, "shortest_Å": 2.61, "mean_Å": 2.82}, "Ta": {"count": 6, "shortest_Å": 2.85, "mean_Å": 3.12}}, "charge_e": 1.6, "volume_Å³": 9.0, "moment_μB": 0.0}, "at_the_top": {"neighbours": {"N": {"count": 2, "shortest_Å": 1.97, "mean_Å": 2.01}, "Ru": {"count": 4, "shortest_Å": 2.4, "mean_Å": 2.8}, "Ta": {"count": 6, "shortest_Å": 2.96, "mean_Å": 3.36}}, "charge_e": 1.64, "volume_Å³": 10.1, "moment_μB": 0.0, "atoms_near": "N -1.33 1.08 0.97; N -0.49 -1.72 1.03; Ru 0.96 1.96 -0.99; Ru 2.42 -0.79 -0.70; Ru 0.62 1.99 1.74; Ta 1.04 -2.76 0.19; N -2.48 -0.86 -1.42; Ta -2.22 -2.27 0.12; Ta -1.42 2.88 -0.16; Ta 3.05 0.80 1.40; Ru 1.93 0.44 -2.83"}, "moving_most_across_the_top": "the guest", "at_the_end": {"neighbours": {"N": {"count": 3, "shortest_Å": 2.17, "mean_Å": 2.21}, "Ru": {"count": 6, "shortest_Å": 2.35, "mean_Å": 2.96}, "Ta": {"count": 6, "shortest_Å": 2.95, "mean_Å": 3.24}}, "charge_e": 1.62, "volume_Å³": 9.5, "moment_μB": 0.0}, "jump_Å": 2.55, "neighbours_left_behind": 9, "other_atoms_that_moved_over_1_Å": [], "band": [[0.0, 0.0], [0.1, 0.17], [0.3, 0.44], [0.6, 0.48], [0.8, 0.25], [1.0, 0.15], [1.3, 0.63], [1.7, 1.04], [2.3, 0.69], [2.4, 0.67], [2.5, 0.52]], "moved_with_spin": false, "rise_in_the_cell's_pressure_from_start_to_top_GPa": -0.07, "estimated_change_at_a_relaxed_volume_eV": {"barrier": 0.0}}}, {"hop": 3, "cell": 2, "between_sites_of": "Ta", "barrier_eV": {"r²SCAN": 1.01, "PBEsol": 1.15, "RPBE": 0.91}, "end_over_start_eV": {"r²SCAN": 0.36, "PBEsol": 0.32, "RPBE": 0.19}, "substitution_energy_eV": {"r²SCAN": -0.67, "PBEsol": -0.6, "RPBE": -0.6}, "binding_to_the_vacancy_eV": {"r²SCAN": -0.15, "PBEsol": -0.14, "RPBE": -0.15}, "activation_over_the_host's_own_atom_eV": {"r²SCAN": -0.38, "PBEsol": -0.39, "RPBE": -0.38}, "barrier_of_the_host's_own_atom_eV": {"r²SCAN": 1.54, "PBEsol": 1.68, "RPBE": 1.43}, "vacancy's_formation_energy_with_no_guest_eV": {"r²SCAN": 2.91, "PBEsol": 3.19, "RPBE": 2.65}, "log10_of_the_hop's_rate_per_s": {"100 °C": {"r²SCAN": -0.7, "PBEsol": -2.6, "RPBE": 0.6, "spread": 3.2}, "400 °C": {"r²SCAN": 5.6, "PBEsol": 4.5, "RPBE": 6.4, "spread": 1.9}}, "in_r²SCAN": {"with_no_vacancy": {"distance_from_the_site_Å": 0.1, "neighbours": {"N": {"count": 3, "shortest_Å": 2.01, "mean_Å": 2.05}, "Ru": {"count": 3, "shortest_Å": 2.51, "mean_Å": 2.71}, "Ta": {"count": 5, "shortest_Å": 2.97, "mean_Å": 3.1}}, "charge_e": 1.7, "volume_Å³": 9.5, "moment_μB": 0.0}, "at_the_start": {"neighbours": {"N": {"count": 3, "shortest_Å": 1.93, "mean_Å": 2.04}, "Ru": {"count": 4, "shortest_Å": 2.47, "mean_Å": 2.9}, "Ta": {"count": 5, "shortest_Å": 2.98, "mean_Å": 3.26}}, "charge_e": 1.75, "volume_Å³": 9.5, "moment_μB": 0.0, "atoms_near": "N -0.48 -1.76 0.62; N 1.96 -0.38 0.45; N 0.44 1.83 1.00; Ru 0.16 0.14 -2.47; Ru -2.27 0.47 -1.40; Ta 2.58 0.52 -1.40; Ru -1.26 2.73 0.03; Ta 2.33 1.33 1.63; Ta -2.47 -1.95 0.44; Ta -2.98 0.99 1.00; Ru -1.82 -1.90 -2.19; N -2.65 -0.74 2.16"}, "at_the_top": {"neighbours": {"N": {"count": 2, "shortest_Å": 1.87, "mean_Å": 1.96}, "Ru": {"count": 4, "shortest_Å": 2.39, "mean_Å": 2.88}, "Ta": {"count": 5, "shortest_Å": 2.98, "mean_Å": 3.28}}, "charge_e": 1.71, "volume_Å³": 10.2, "moment_μB": 0.0, "atoms_near": "N -0.73 -1.10 1.33; N 1.85 0.43 0.78; Ru -0.02 1.05 -2.15; Ru -2.22 1.24 -0.80; Ta 2.35 1.54 -1.00; Ru -2.08 -1.06 -1.87; Ta -2.65 -1.25 0.79; N 0.42 2.79 1.52; Ta -0.07 -2.90 1.44; N 1.61 -2.85 0.42; Ta 3.06 -1.18 1.04; Ru 2.22 -0.37 -2.66"}, "moving_most_across_the_top": "the guest", "at_the_end": {"neighbours": {"N": {"count": 2, "shortest_Å": 1.95, "mean_Å": 2.1}, "Ru": {"count": 7, "shortest_Å": 2.62, "mean_Å": 2.9}, "Ta": {"count": 5, "shortest_Å": 2.85, "mean_Å": 3.26}}, "charge_e": 1.61, "volume_Å³": 9.8, "moment_μB": 0.0}, "jump_Å": 2.5, "neighbours_left_behind": 6, "other_atoms_that_moved_over_1_Å": [], "band": [[0.0, 0.0], [0.0, 0.06], [0.1, 0.12], [0.4, 0.57], [1.0, 0.94], [1.6, 0.7], [2.0, 0.38], [2.4, 0.36], [2.5, 0.34]], "moved_with_spin": false, "rise_in_the_cell's_pressure_from_start_to_top_GPa": 1.16, "estimated_change_at_a_relaxed_volume_eV": {"barrier": 0.04}}}, {"hop": 4, "cell": 3, "between_sites_of": "Ru", "barrier_eV": {"r²SCAN": 0.74, "PBEsol": 0.63, "RPBE": 0.75}, "end_over_start_eV": {"r²SCAN": -0.05, "PBEsol": -0.02, "RPBE": 0.02}, "substitution_energy_eV": {"r²SCAN": -0.85, "PBEsol": -0.82, "RPBE": -0.79}, "binding_to_the_vacancy_eV": {"r²SCAN": 0.32, "PBEsol": 0.13, "RPBE": 0.28}, "activation_over_the_host's_own_atom_eV": {"r²SCAN": -1.66, "PBEsol": -1.55, "RPBE": -1.52}, "barrier_of_the_host's_own_atom_eV": {"r²SCAN": 2.09, "PBEsol": 2.05, "RPBE": 1.98}, "vacancy's_formation_energy_with_no_guest_eV": {"r²SCAN": 0.49, "PBEsol": 0.74, "RPBE": 0.46}, "log10_of_the_hop's_rate_per_s": {"100 °C": {"r²SCAN": 2.9, "PBEsol": 4.4, "RPBE": 2.8, "spread": 1.6}, "400 °C": {"r²SCAN": 7.6, "PBEsol": 8.5, "RPBE": 7.6, "spread": 0.9}}, "in_r²SCAN": {"with_no_vacancy": {"distance_from_the_site_Å": 0.4, "neighbours": {"N": {"count": 2, "shortest_Å": 1.98, "mean_Å": 2.01}, "Ru": {"count": 5, "shortest_Å": 2.73, "mean_Å": 2.99}, "Ta": {"count": 8, "shortest_Å": 2.88, "mean_Å": 3.08}}, "charge_e": 1.48, "volume_Å³": 9.7, "moment_μB": 0.0}, "at_the_start": {"neighbours": {"N": {"count": 2, "shortest_Å": 1.91, "mean_Å": 1.94}, "Ru": {"count": 4, "shortest_Å": 2.74, "mean_Å": 2.83}, "Ta": {"count": 8, "shortest_Å": 2.78, "mean_Å": 3.15}}, "charge_e": 1.52, "volume_Å³": 9.4, "moment_μB": 0.0, "atoms_near": "N 1.03 0.86 -1.36; N 0.40 -1.90 -0.36; Ru -0.99 -1.61 -1.99; Ru -1.40 2.22 0.84; Ta -1.90 0.05 2.04; Ta -1.06 1.52 -2.10; Ru -2.80 0.20 -0.54; Ta 1.33 2.57 -0.23; Ru 0.63 1.45 2.49; Ta 0.76 -1.15 2.67; Ta -1.38 -2.79 0.35; Ta 1.72 -1.91 -1.94; N 2.64 -1.57 1.76"}, "at_the_top": {"neighbours": {"N": {"count": 3, "shortest_Å": 1.99, "mean_Å": 2.07}, "Ru": {"count": 2, "shortest_Å": 2.81, "mean_Å": 3.13}, "Ta": {"count": 9, "shortest_Å": 2.71, "mean_Å": 3.15}}, "volume_Å³": 9.7, "moment_μB": 0.0}, "moving_most_across_the_top": "the guest", "at_the_end": {"neighbours": {"N": {"count": 3, "shortest_Å": 1.96, "mean_Å": 2.04}, "Ru": {"count": 2, "shortest_Å": 2.53, "mean_Å": 3.01}, "Ta": {"count": 7, "shortest_Å": 2.83, "mean_Å": 2.99}}, "charge_e": 1.53, "volume_Å³": 9.6, "moment_μB": 0.0}, "jump_Å": 2.42, "neighbours_left_behind": 7, "other_atoms_that_moved_over_1_Å": ["N 1.3"], "band": [[0.0, 0.0], [0.3, 0.16], [0.9, 0.51], [1.4, 0.74], [1.9, 0.7], [2.2, 0.72], [2.5, 0.5], [2.6, 0.17], [2.4, -0.05]], "moved_with_spin": false, "rise_in_the_cell's_pressure_from_start_to_top_GPa": -0.52, "estimated_change_at_a_relaxed_volume_eV": {"barrier": -0.02}}, "notes_on_the_results": {"doubts": ["At the end, a host atom lies over 1 Å from its place in the hop of the host's own atom."]}}], "run_times": ["r²SCAN relaxations and elastic bands in our DFT code, for a hop into a vacancy, 4 runs (107 atoms): 36 to 71 s each on one H200.", "searches for lower electronic states, and single points in r²SCAN, PBEsol and RPBE, in our DFT code, 6 runs (107 to 108 atoms): 45 to 153 s each on one H200.", "a search for paths on the learned potential PET-MAD-S 1.6, 4 runs (107 atoms): 61 to 490 s each on 4 vCPUs (Intel Xeon).", "r²SCAN relaxations and elastic bands in our DFT code, for a hop into a vacancy, 3 runs (107 atoms): 24 to 58 s each on one H100.", "searches for lower electronic states, and single points in r²SCAN, PBEsol and RPBE, in our DFT code, 9 runs (107 to 108 atoms): 47 to 146 s each on one H100.", "r²SCAN relaxations in our DFT code, of a guest on the host's site, 4 runs (108 atoms): 248 to 1,161 s each on 8 vCPUs (Intel Xeon).", "r²SCAN relaxations and elastic bands in our DFT code, for a hop into a vacancy (107 atoms): 1,822 s on 16 vCPUs (AMD EPYC 9755).", "r²SCAN relaxation of an element's crystal in our DFT code, 3 runs (1 to 2 atoms): 11 to 12 s each on 8 vCPUs (AMD EPYC).", "PBEsol relaxation of an element's crystal in our DFT code, 3 runs (1 to 2 atoms): 8 to 9 s each on 8 vCPUs (AMD EPYC).", "RPBE relaxation of an element's crystal in our DFT code, 3 runs (1 to 2 atoms): 8 to 9 s each on 8 vCPUs (AMD EPYC)."]}